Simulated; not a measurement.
{"material": "Cu5Sn2Te7", "space_group": "C2 (5)", "method": "Plane-wave PAW DFT in our DFT code, on a perfect, fully ordered crystal, which may really be disordered, or stable only at another pressure or temperature. The main method, r²SCAN, relaxed it at 0 K within its space group, and searched its primitive cell for a lower electronic or magnetic state. Its Fermi surface is in r²SCAN, PBEsol, LAK (the meta-GGA of Lebeda, Aschebrock and Kümmel), HSE06 and r²SCAN with spin–orbit coupling, all from that structure and any moments, with no further search. Spin–orbit coupling is left out unless it's named. The interpolated bands were cut into sheets at a row of energies, for a thermal mean at 295 K, and Chambers's formula was summed over the electrons' semiclassical orbits on them, without magnetic breakdown. Except in any section on phonons, the scattering isn't calculated. Every state is assumed to have either the same mean free path λ or the same relaxation time, whose size then cancels from the weak-field Hall coefficient.", "definitions": "The Hall tensor R is that of E = (R B) × J, and is negative for electrons. Its mean is a third of its trace. The Hall density is 1/|eR|, from that mean, and counts the carriers only for a single round pocket. ρλ is the resistivity times an equal path, and its mean is that of the mean conductivity. The Hall mobility is the size of the mean R over the mean resistivity, so in an anisotropic metal it mixes directions. It's left out where the anisotropy is extreme, or puts it above the mobility for every choice of axes. The ballistic conductance is per area of the named plane. x lies along a, y in the plane of a and b, and z at right angles to both.", "tests": "Our tests, as shares of a Hall tensor's largest component (or of 0.5e-10 m³/C, if that is more), for assumed scattering: in the main method, finer meshes and sheets moved about 4,000 metals' tensors at 0 K by a median 0.3%, about one in 100 by over 10%, and the worst by 56%. Our own sum over the triangles stands in for the orbits where the usual sheets failed, where ρλ differs over tenfold between directions, or where the tensors at 0 and 295 K lie very far apart. In PBEsol, VASP with BoltzTraP2 repeated 131 cells of up to 8 atoms within a median 2.5% for equal paths and 5% for equal times, though a tenth were over about 20% off, and the worst 73%. The finer settings moved the mean transverse magnetoresistance at 100 T nm by a median 0.3% of itself and up to 20%, where it's over 0.001%. HSE06's k-mesh is twice as coarse as the others', and neither it nor the phonons' meshes were tested.", "lab_check": "Our Hall coefficients missed their lab check, which was fixed beforehand for equal paths. In 15 nonmagnetic compounds at room temperature, two of them silicides and none an aluminide, the main method's differed from the measured ones by a median 59%, with one sign wrong, and 5 of 14 elements' signs were wrong too. For equal times the compounds' differed by 57%, with no sign wrong. With the phonons' own scattering they differed by 39%, with no sign wrong, in the 14 that gave a value. Most of the measurements are of films or were read off figures, and three doubtful ones were left out. Other studies of three of our worst misses, which we looked for only afterwards, differ from those used by up to tenfold and lie nearer to ours, so these figures may overstate our errors up to twofold.", "doubts": ["Dispersion may matter to its structure, and was left out, so any weakly bound layers or chains may lie too far apart.", "Some of these results are doubtful; see the notes after them."], "with_the_phonons'_scattering": "Its phonons weren't calculated, so its stability is unchecked too.", "Hall_coefficient_at_295_K_for_assumed_scattering_1e-10_m3_C": {"r²SCAN": {"equal_mean_free_paths": {"xx": 13.1, "xz": 0.893, "yy": 15.7, "zx": 0.045, "zz": 19.5, "mean": 16.1}, "equal_relaxation_times": {"xx": 13.3, "xz": 1.22, "yy": 17.6, "zx": 0.616, "zz": 16.4, "mean": 15.8}}, "PBEsol": {"equal_mean_free_paths": {"xx": 12.0, "xz": 0.331, "yy": 15.1, "zx": -0.41, "zz": 18.4, "mean": 15.2}, "equal_relaxation_times": {"xx": 9.74, "xz": 0.493, "yy": 13.9, "zx": -0.04, "zz": 13.0, "mean": 12.2}}, "LAK": {"equal_mean_free_paths": {"xx": 13.8, "xz": 1.19, "yy": 16.1, "zx": 0.299, "zz": 20.0, "mean": 16.6}, "equal_relaxation_times": {"xx": 14.6, "xz": 1.41, "yy": 19.0, "zx": 0.797, "zz": 17.6, "mean": 17.1}}, "HSE06": {"equal_mean_free_paths": {"xx": 15.3, "xz": 1.42, "yy": 16.6, "zx": 0.58, "zz": 20.6, "mean": 17.5}, "equal_relaxation_times": {"xx": 16.6, "xz": 1.45, "yy": 20.5, "zx": 0.921, "zz": 18.8, "mean": 18.6}}, "r²SCAN with spin–orbit coupling": {"equal_mean_free_paths": {"xx": 17.9, "xz": 2.77, "yy": 20.0, "zx": 1.66, "zz": 22.8, "mean": 20.2}, "equal_relaxation_times": {"xx": 7.22, "xz": 1.92, "yy": 8.59, "zx": 1.04, "zz": 9.93, "mean": 8.58}}}, "its_mean_for_equal_paths": {"sign": "All 5 methods with a value have it positive, though they share that assumption.", "range_across_methods_1e-10_m3_C": 5.0, "as_percent_of_their_mean_size": 29.0}, "from_that_mean": {"r²SCAN": {"sign": "as of holes", "Hall_density_1e22_per_cm3": 0.387, "Hall_density_per_atom": 0.109, "Hall_mobility_for_each_nm_of_path_cm2_V_s": 3.7}, "PBEsol": {"sign": "as of holes", "Hall_density_1e22_per_cm3": 0.411, "Hall_density_per_atom": 0.115, "Hall_mobility_for_each_nm_of_path_cm2_V_s": 3.53}, "LAK": {"sign": "as of holes", "Hall_density_1e22_per_cm3": 0.375, "Hall_density_per_atom": 0.105, "Hall_mobility_for_each_nm_of_path_cm2_V_s": 3.79}, "HSE06": {"sign": "as of holes", "Hall_density_1e22_per_cm3": 0.356, "Hall_density_per_atom": 0.0999, "Hall_mobility_for_each_nm_of_path_cm2_V_s": 3.93}, "r²SCAN with spin–orbit coupling": {"sign": "as of holes", "Hall_density_1e22_per_cm3": 0.308, "Hall_density_per_atom": 0.0865, "Hall_mobility_for_each_nm_of_path_cm2_V_s": 4.04}}, "by_band_in_r²SCAN_for_equal_paths": {"about": "The bands near the Fermi level, upwards in energy, but for those with next to no part. Two that a screw axis sticks together on a face of the zone count as one.", "bands": [{"percent_of_the_conductivity": 3.2, "part_of_the_mean_Hall_coefficient_1e-10_m3_C": 2.37}, {"percent_of_the_conductivity": 30.8, "part_of_the_mean_Hall_coefficient_1e-10_m3_C": 10.1}, {"percent_of_the_conductivity": 66.0, "part_of_the_mean_Hall_coefficient_1e-10_m3_C": 3.67}]}, "magnetoresistance": {"about": "The rise of the resistivity in a field, in % and to no finer than 0.001, for equal paths. It depends only on the field times the path. A mean is over fields and currents along x, y and z. These values have no lab check.", "transverse_mean": {"r²SCAN": {"100 T nm": 2.4, "1000 T nm": 52.0}, "PBEsol": {"100 T nm": 2.6, "1000 T nm": 54.0}, "LAK": {"100 T nm": 2.2, "1000 T nm": 50.0}, "HSE06": {"100 T nm": 2.1, "1000 T nm": 48.0}, "r²SCAN with spin–orbit coupling": {"100 T nm": 1.8, "1000 T nm": 45.0}}, "longitudinal_mean": {"r²SCAN": {"100 T nm": 1.5, "1000 T nm": 27.0}, "PBEsol": {"100 T nm": 1.7, "1000 T nm": 29.0}, "LAK": {"100 T nm": 1.4, "1000 T nm": 26.0}, "HSE06": {"100 T nm": 1.3, "1000 T nm": 25.0}, "r²SCAN with spin–orbit coupling": {"100 T nm": 0.91, "1000 T nm": 18.0}}, "in_r²SCAN_at_100_T_nm": {"field along x": {"current along x": 1.1, "current along y": 1.6, "current along z": 3.9}, "field along y": {"current along x": 1.5, "current along y": 1.6, "current along z": 3.2}, "field along z": {"current along x": 2.2, "current along y": 1.8, "current along z": 1.9}}}, "Fermi_surface": {"r²SCAN": {"rho_lambda_1e-16_ohm_m2": {"xx": 44.1, "xz": -5.77, "yy": 39.5, "zx": -5.77, "zz": 49.5, "mean": 43.6}, "mean_speed_1e5_m_s": 4.72, "ballistic_conductance_1e15_S_m2": {"(001)": 0.161, "(100)": 0.176, "(010)": 0.185, "(110)": 0.183, "(101)": 0.175, "(011)": 0.175, "(111)": 0.18}}, "PBEsol": {"rho_lambda_1e-16_ohm_m2": {"xx": 43.7, "xz": -5.34, "yy": 38.9, "zx": -5.34, "zz": 48.5, "mean": 43.0}, "mean_speed_1e5_m_s": 4.74, "ballistic_conductance_1e15_S_m2": {"(001)": 0.164, "(100)": 0.178, "(010)": 0.189, "(110)": 0.185, "(101)": 0.177, "(011)": 0.177, "(111)": 0.182}}, "LAK": {"rho_lambda_1e-16_ohm_m2": {"xx": 44.4, "xz": -6.0, "yy": 39.8, "zx": -6.0, "zz": 50.1, "mean": 43.9}, "mean_speed_1e5_m_s": 4.67, "ballistic_conductance_1e15_S_m2": {"(001)": 0.159, "(100)": 0.175, "(010)": 0.183, "(110)": 0.181, "(101)": 0.174, "(011)": 0.174, "(111)": 0.179}}, "HSE06": {"rho_lambda_1e-16_ohm_m2": {"xx": 44.6, "xz": -6.26, "yy": 40.5, "zx": -6.26, "zz": 51.5, "mean": 44.6}, "mean_speed_1e5_m_s": 5.3, "ballistic_conductance_1e15_S_m2": {"(001)": 0.156, "(100)": 0.173, "(010)": 0.179, "(110)": 0.178, "(101)": 0.171, "(011)": 0.171, "(111)": 0.176}}, "r²SCAN with spin–orbit coupling": {"rho_lambda_1e-16_ohm_m2": {"xx": 49.2, "xz": -7.25, "yy": 44.5, "zx": -7.25, "zz": 60.5, "mean": 50.0}, "mean_speed_1e5_m_s": 4.23, "ballistic_conductance_1e15_S_m2": {"(001)": 0.134, "(100)": 0.15, "(010)": 0.153, "(110)": 0.159, "(101)": 0.15, "(011)": 0.153, "(111)": 0.161}}}, "at_0_K": {"Hall_coefficient_1e-10_m3_C": {"r²SCAN": {"equal_mean_free_paths": {"xx": 15.2, "xz": 0.886, "yy": 15.9, "zx": 0.181, "zz": 19.9, "mean": 17.0}, "equal_relaxation_times": {"xx": 14.0, "xz": 1.29, "yy": 17.8, "zx": 0.764, "zz": 16.4, "mean": 16.1}}, "PBEsol": {"equal_mean_free_paths": {"xx": 14.0, "xz": 0.444, "yy": 14.8, "zx": -0.148, "zz": 18.5, "mean": 15.8}, "equal_relaxation_times": {"xx": 10.5, "xz": 0.5, "yy": 13.9, "zx": 0.064, "zz": 13.0, "mean": 12.4}}, "LAK": {"equal_mean_free_paths": {"xx": 15.8, "xz": 1.07, "yy": 16.5, "zx": 0.325, "zz": 20.6, "mean": 17.6}, "equal_relaxation_times": {"xx": 15.4, "xz": 1.5, "yy": 19.3, "zx": 0.956, "zz": 17.7, "mean": 17.4}}, "HSE06": {"equal_mean_free_paths": {"xx": 17.3, "xz": 1.16, "yy": 17.0, "zx": 0.482, "zz": 21.2, "mean": 18.5}, "equal_relaxation_times": {"xx": 17.4, "xz": 1.5, "yy": 20.9, "zx": 1.06, "zz": 18.9, "mean": 19.1}}, "r²SCAN with spin–orbit coupling": {"equal_mean_free_paths": {"xx": 20.9, "xz": 3.78, "yy": 26.4, "zx": 2.73, "zz": 24.1, "mean": 23.8}, "equal_relaxation_times": {"xx": 8.37, "xz": 2.12, "yy": 8.63, "zx": 1.4, "zz": 9.92, "mean": 8.97}}}, "largest_change_of_a_component_with_finer_meshes_and_sheets_in_r²SCAN": {"equal_mean_free_paths": {"1e-10_m3_C": 0.038, "percent_of_the_largest_component": 0.2}, "equal_relaxation_times": {"1e-10_m3_C": 0.061, "percent_of_the_largest_component": 0.3}}}, "copper_calculated_likewise": {"Hall_coefficient_at_295_K_1e-10_m3_C": {"with_the_phonons'_scattering": {"r²SCAN": -0.399, "PBEsol": -0.389, "RPBE": -0.477}, "equal_mean_free_paths": {"r²SCAN": -0.357, "PBEsol": -0.358, "LAK": -0.35, "HSE06": -0.375}, "equal_relaxation_times": {"r²SCAN": -0.452, "PBEsol": -0.453, "LAK": -0.444, "HSE06": -0.472}}, "transverse_magnetoresistance_at_100_T_nm_percent": {"r²SCAN": 0.027, "PBEsol": 0.027, "LAK": 0.027, "HSE06": 0.028}}, "structure_in_r²SCAN": {"conventional_cell": {"lengths_A": [13.5984, 6.0709, 9.606], "angles_deg": [90.0, 98.15, 90.0]}, "primitive_vectors_A": [[6.7992, -3.0355, 0.0], [6.7992, 3.0355, 0.0], [-1.3616, 0.0, 9.509]], "fractional_sites": [["Cu", 0.0008, 0.9992, 0.0], ["Cu", 0.1413, 0.1502, 0.4258], ["Cu", 0.8498, 0.8587, 0.5742], ["Cu", 0.7141, 0.7148, 0.1421], ["Cu", 0.2852, 0.2859, 0.8579], ["Sn", 0.5845, 0.5633, 0.7233], ["Sn", 0.4367, 0.4155, 0.2767], ["Te", 0.2158, 0.7842, 0.5], ["Te", 0.8506, 0.3149, 0.2075], ["Te", 0.6851, 0.1494, 0.7925], ["Te", 0.3793, 0.9172, 0.9448], ["Te", 0.0828, 0.6207, 0.0552], ["Te", 0.9945, 0.4549, 0.6379], ["Te", 0.5451, 0.0055, 0.3621]]}, "notes_on_the_results": {"doubts": ["In HSE06 the program warned of a possible lower state, with a gap or unpaired spins, though true metals can get that warning too. None was searched for."]}, "run_times": ["r²SCAN relaxation of the crystal, with a search for lower electronic states, in our DFT code (14 atoms): 842 s on 32 vCPUs (Intel Xeon).", "r²SCAN Fermi sheets at 295 K, with their orbits in a magnetic field, in our DFT code (14 atoms): 275 s on 16 vCPUs (AMD EPYC 9755).", "r²SCAN Fermi sheets at 0 K, with their orbits in a magnetic field, in our DFT code, 2 runs (14 atoms): 208 to 432 s each on 16 vCPUs (Intel Xeon).", "PBEsol Fermi sheets at 295 K, with their orbits in a magnetic field, in our DFT code (14 atoms): 112 s on 16 vCPUs (AMD EPYC).", "PBEsol Fermi sheets at 0 K, with their orbits in a magnetic field, in our DFT code (14 atoms): 110 s on 16 vCPUs (AMD EPYC).", "LAK Fermi sheets at 295 K, with their orbits in a magnetic field, in our DFT code (14 atoms): 152 s on 16 vCPUs (AMD EPYC).", "LAK Fermi sheets at 0 K, with their orbits in a magnetic field, in our DFT code (14 atoms): 110 s on 16 vCPUs (AMD EPYC).", "HSE06 Fermi sheets at 295 K, with their orbits in a magnetic field, in our DFT code (14 atoms): 599 s on 16 vCPUs (AMD EPYC).", "HSE06 Fermi sheets at 0 K, with their orbits in a magnetic field, in our DFT code (14 atoms): 549 s on 16 vCPUs (AMD EPYC).", "r²SCAN with spin–orbit coupling Fermi sheets at 295 K, with their orbits in a magnetic field, in our DFT code (14 atoms): 696 s on 16 vCPUs (Intel Xeon).", "r²SCAN with spin–orbit coupling Fermi sheets at 0 K, with their orbits in a magnetic field, in our DFT code (14 atoms): 529 s on 16 vCPUs (AMD EPYC)."]}